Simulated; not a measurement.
{"subject": "Diffusion of F as an interstitial along the coincidence interface of IrAl(110) with O-terminated α-quartz SiO2(0001)", "series": ["Interstitials diffusing along the coincidence interface of IrAl(110) with O-terminated α-quartz SiO2(0001), in which the moving element changes", "Diffusion of F as an interstitial along interfaces of IrAl (CsCl type), in which the liner or cap changes"], "method": "Plane-wave PAW r²SCAN, at a cutoff of 570 eV, with no spin–orbit coupling, zero-point energy, tunnelling or entropy. The periodic cell has 228 sites and one defect, 8.5 Å from its images. Its size is fixed, as are the atoms at its second interface, 12.9 Å away through the IrAl and 11.5 Å on the other side. The perfect crystal's cell has 128 sites, and meshes that are about as dense. The perfect crystal's lowest form was also relaxed in r²SCAN in a cell of 432 sites. That changes its lowest energy by -0.21 eV in r²SCAN, and the segregation energies count from there. PBEsol and RPBE take r²SCAN's change. The perfect crystal's barriers are still the smaller cell's. A learned potential proposed the defect's forms and the hops between them, some of several atoms at once, from 4.5 Å into the IrAl, where heights are negative, to 1.0 Å beyond the interface. The guest wasn't tried on the sites of the SiO2 or inside that, where it may lie lower. An optimiser of ours then relaxed on r²SCAN's forces the forms that might be lowest, and the forms and saddles of the lowest routes, aiming at 0.03 eV/Å, on 3 k-points and with a Gaussian smearing of 0.25 eV. Those runs had no spin. For some lesser hop it found only a path that stays under the route's top, and no saddle. Hops in which atoms pass from site to site in a ring round the cell, or that take an antisite about half its width from the rest of the defect, were left out. Each relaxed hop was traced from end to end, in steps that move no atom by more than about 1 Å, so a short one may have no points but its ends and its top. No frequencies were calculated. Each energy is a single point on 19 k-points, with a search for lower electronic states, extrapolated from a smearing of 0.15 eV. There the program solves a few k-points and interpolates to the rest, and the search's trials take a coarser mesh. The other methods are such single points on r²SCAN's deciding structures, on 19 k-points, scaled to their own volume of IrAl: PBEsol (510 eV, lengths × 0.9984) and RPBE (510 eV, lengths × 1.0128). Lengths, charges and moments are r²SCAN's. A route is a chain of hops that carries F on without end, at least partly along the named direction, and its migration barrier is its highest point over that defect's lowest form. Each migration barrier counts from the lowest state in its own cell, so where the interface binds the mover it can have a higher one than the crystal and still carry more.", "known_errors": "In random cases without a gap, a second search, twice as hard and on another potential, changed the easiest direction's value by 0.03 eV on average (2% of the mean value), and by over 0.1 eV in 4 of 32, and the other direction's by 0.02 eV on average (1% of the mean value), and by over 0.1 eV in 3 of 32. In tests, mostly of metals' grain boundaries, a new search in a cell of about twice the area changed the easiest direction's value by 0.15 eV on average (8% of the mean value), and by over 0.1 eV in 7 of 12, and the other direction's by 0.13 eV on average (6% of the mean value), and by over 0.1 eV in 3 of 11. One ordered boundary or interface at 0 K isn't a real one, which is more disordered and has many routes. Perfect IrAl is barely stable against vacancies, and in r²SCAN slightly unstable. ", "lab_check": "This sort missed its lab check, of activation energies along wires' interfaces. Differences between liners or caps were off by 0.39 eV, or 128% of their measured size. Real liners and caps are often amorphous, and ours are crystals.", "clean_interface": {"method": "r²SCAN", "surface_cells_of_wire_and_partner": [10, 6], "angle_between_their_shortest_lattice_vectors_deg": 0.0, "wire_strain_percent": 0, "partner_principal_strains_percent": [1.4, -0.6], "wire_thickness_A": 12.9, "partner_thickness_A": 11.5, "wire_atoms_in_a_full_layer": 20, "wire_atoms_added_at_the_interface": 6, "wires_outer_layers": [{"atoms": 6, "spacing_from_the_partners_first_layer_A": 0.51}, {"atoms": 20, "spacing_from_the_partners_first_layer_A": 2.4}], "pairs_across_the_interface": {"Al-O": {"shortest_A": 1.7, "within_2.24_A": {"pairs_per_nm2": 14.2, "mean_A": 1.84}}, "Al-Si": {"shortest_A": 3.0}, "Ir-O": {"shortest_A": 3.05}, "Ir-Si": {"shortest_A": 4.02}}, "work_of_parting_one_layer_within_the_wire_J_m2": 3.75, "partner": "Every layer of it has distorted, by 0.19 to 1.0 Å.", "found_by": "learned potentials' searches over translations and the number of the wire's formula units, with the lowest forms relaxed in r²SCAN. The orientation and termination were chosen, and the interface was kept sharp.", "antisites": "The clean interface already has Ir on sites of the crystal's Al (1.3 to 1.4 Å from the plane). Sites here are named by their atoms in the clean cell. So a guest or vacancy in such an atom's place is really on the other sublattice, and its binding includes that antisite's removal, while the other element in its place restores the crystal's order."}, "in_the_perfect_crystal": [{"defect": "F as an interstitial", "searched": {"PET-MAD": {"starts": 23, "forms": 2, "paths": 30}, "r²SCAN": {"forms": 2, "paths": 2, "further_tops_looked_at": 1}}, "forms": [{"form": "A", "F": {"neighbours_A": {"Al": [1.78, 1.78]}, "next_atom_beyond_those_A": 2.22, "Voronoi_volume_A3": 9.9, "Bader_charge_e": -0.99}, "over_the_lowest_form_eV": {"r²SCAN": 0.0}}, {"form": "B", "F": {"neighbours_A": {"Al": [1.76, 1.76]}, "next_atom_beyond_those_A": 2.35, "Voronoi_volume_A3": 9.9, "Bader_charge_e": -1.01}, "over_the_lowest_form_eV": {"r²SCAN": 0.01}}], "main_hops": [{"hop": 1, "between_forms": ["A", "A"], "atoms_that_move_A": [["F", 0.74]], "F_at_the_top": {"neighbours_A": {"Al": [1.76, 1.76]}, "next_atom_beyond_those_A": 2.37, "Voronoi_volume_A3": 9.9, "Bader_charge_e": -1.01}, "top_over_its_two_ends_eV": {"r²SCAN": [0.01, 0.01]}, "top_over_the_lowest_form_eV": {"r²SCAN": 0.01}}, {"hop": 2, "between_forms": ["A", "A"], "atoms_that_move_A": [["F", 1.59]], "F_at_the_top": {"neighbours_A": {"Al": [1.74, 2.29, 2.3], "Ir": [2.05, 2.05]}, "next_atom_beyond_those_A": 2.8, "Voronoi_volume_A3": 9.9, "Bader_charge_e": -0.94}, "top_over_its_two_ends_eV": {"r²SCAN": [0.49, 0.49]}, "top_over_the_lowest_form_eV": {"r²SCAN": 0.49}}], "lowest_route_in_any_direction": {"hops_in_a_repeat": 3, "repeat_A": 2.99, "highest_hop": 2, "migration_barrier_eV": {"r²SCAN": 0.49, "PBEsol": 0.39, "RPBE": 0.4}}}], "at_the_interface": [{"defect": "F as an interstitial", "searched": {"PET-MAD": {"starts": 224, "forms": 38, "paths": 285}, "r²SCAN": {"forms": 16, "paths": 13, "further_tops_looked_at": 13}}, "forms": [{"form": "A", "F": {"height_A": 0.5, "neighbours_A": {"Al": [1.83, 1.87]}, "next_atom_beyond_those_A": 2.53, "Voronoi_volume_A3": 17.0, "Bader_charge_e": -0.95}, "atoms_between_sites": ["F", "O"], "over_the_lowest_form_eV": {"r²SCAN": 0.0}}, {"form": "B", "F": {"height_A": 0.52, "neighbours_A": {"Al": [1.79, 1.96]}, "next_atom_beyond_those_A": 2.56, "Voronoi_volume_A3": 14.3, "Bader_charge_e": -0.96}, "atoms_between_sites": ["Al", "F"], "host_atoms_well_off_their_sites": 1, "over_the_lowest_form_eV": {"r²SCAN": 0.05}}, {"form": "C", "F": {"height_A": 0.91, "neighbours_A": {"Al": [1.86, 1.91]}, "next_atom_beyond_those_A": 2.52, "Voronoi_volume_A3": 12.6, "Bader_charge_e": -0.94, "moment_muB": -0.0}, "over_the_lowest_form_eV": {"r²SCAN": 0.14}}, {"form": "D", "F": {"height_A": 1.12, "neighbours_A": {"Al": [1.79, 1.89]}, "next_atom_beyond_those_A": 2.4, "Voronoi_volume_A3": 13.1, "Bader_charge_e": -0.95}, "atoms_between_sites": ["Al", "F"], "host_atoms_well_off_their_sites": 1, "over_the_lowest_form_eV": {"r²SCAN": 0.29}}, {"form": "E", "F": {"height_A": 0.49, "neighbours_A": {"Al": [1.75]}, "next_atom_beyond_those_A": 2.28, "Voronoi_volume_A3": 17.0, "Bader_charge_e": -0.84, "moment_muB": 0.0}, "over_the_lowest_form_eV": {"r²SCAN": 0.34}}, {"form": "F", "F": {"height_A": 0.85, "neighbours_A": {"Al": [1.79, 1.86]}, "next_atom_beyond_those_A": 2.39, "Voronoi_volume_A3": 14.9, "Bader_charge_e": -0.94, "moment_muB": 0.0}, "over_the_lowest_form_eV": {"r²SCAN": 0.64}}, {"form": "G", "F": {"height_A": 0.71, "neighbours_A": {"Al": [1.79]}, "next_atom_beyond_those_A": 2.22, "Voronoi_volume_A3": 15.8, "Bader_charge_e": -0.82}, "over_the_lowest_form_eV": {"r²SCAN": 0.7}}, {"form": "H", "F": {"height_A": 0.2, "neighbours_A": {"Ir": [2.12, 2.18]}, "next_atom_beyond_those_A": 2.54, "Voronoi_volume_A3": 17.5, "Bader_charge_e": -0.65}, "over_the_lowest_form_eV": {"r²SCAN": 1.18}}, {"form": "I", "F": {"height_A": 0.6, "neighbours_A": {"Al": [1.87], "Ir": [2.12]}, "next_atom_beyond_those_A": 2.4, "Voronoi_volume_A3": 15.8, "Bader_charge_e": -0.81, "moment_muB": -0.0}, "over_the_lowest_form_eV": {"r²SCAN": 1.4}}], "main_hops": [{"hop": 1, "between_forms": ["E", "B"], "atoms_that_move_A": [["F", 2.3], ["Al", 1.13]], "F_at_the_top": {"height_A": 0.32, "neighbours_A": {"Al": [1.77]}, "next_atom_beyond_those_A": 2.3, "Voronoi_volume_A3": 17.0, "Bader_charge_e": -0.9, "moment_muB": 0.0}, "top_over_its_two_ends_eV": {"r²SCAN": [0.12, 0.41]}, "top_over_the_lowest_form_eV": {"r²SCAN": 0.46}}, {"hop": 2, "between_forms": ["H", "C"], "atoms_that_move_A": [["F", 4.17]], "F_at_the_top": {"height_A": 0.47, "neighbours_A": {"Ir": [2.0]}, "next_atom_beyond_those_A": 2.63, "Voronoi_volume_A3": 17.8, "Bader_charge_e": -0.64}, "top_over_its_two_ends_eV": {"r²SCAN": [0.12, 1.16]}, "top_over_the_lowest_form_eV": {"r²SCAN": 1.3}}, {"hop": 3, "between_forms": ["F", "B"], "atoms_that_move_A": [["F", 2.71], ["Al", 1.01]], "F_at_the_top": {"height_A": 1.0, "neighbours_A": {"Al": [1.72]}, "next_atom_beyond_those_A": 2.43, "Voronoi_volume_A3": 15.3, "Bader_charge_e": -0.91, "moment_muB": 0.0}, "top_over_its_two_ends_eV": {"r²SCAN": [0.66, 1.25]}, "top_over_the_lowest_form_eV": {"r²SCAN": 1.3}}, {"hop": 4, "between_forms": ["G", "I"], "atoms_that_move_A": [["F", 1.31]], "F_at_the_top": {"height_A": 0.61, "neighbours_A": {"Ir": [2.06], "Al": [2.2, 2.67], "O": [2.45, 2.6, 2.63], "Si": [2.5]}, "next_atom_beyond_those_A": 2.99, "Voronoi_volume_A3": 16.0, "Bader_charge_e": -0.77, "moment_muB": -0.0}, "top_over_its_two_ends_eV": {"r²SCAN": [0.76, 0.06]}, "top_over_the_lowest_form_eV": {"r²SCAN": 1.46}}, {"hop": 5, "between_forms": ["D", "I"], "atoms_that_move_A": [["F", 1.77], ["Al", 1.25]], "F_at_the_top": {"height_A": 0.61, "neighbours_A": {"Ir": [2.06], "Al": [2.2, 2.67], "O": [2.45, 2.6, 2.63], "Si": [2.5]}, "next_atom_beyond_those_A": 2.99, "Voronoi_volume_A3": 16.0, "Bader_charge_e": -0.77, "moment_muB": -0.0}, "top_over_its_two_ends_eV": {"r²SCAN": [1.17, 0.06]}, "top_over_the_lowest_form_eV": {"r²SCAN": 1.46}}, {"hop": 6, "between_forms": ["F", "I"], "atoms_that_move_A": [["F", 2.09]], "F_at_the_top": {"height_A": 0.71, "neighbours_A": {"Al": [1.77]}, "next_atom_beyond_those_A": 2.43, "Voronoi_volume_A3": 16.5, "Bader_charge_e": -0.87, "moment_muB": -0.0}, "top_over_its_two_ends_eV": {"r²SCAN": [0.88, 0.13]}, "top_over_the_lowest_form_eV": {"r²SCAN": 1.52}}, {"hop": 7, "between_forms": ["G", "C"], "atoms_that_move_A": [["F", 4.33]], "F_at_the_top": {"height_A": -0.72, "neighbours_A": {"Al": [1.72]}, "next_atom_beyond_those_A": 2.22, "Voronoi_volume_A3": 14.3, "Bader_charge_e": -0.88, "moment_muB": 0.0}, "top_over_its_two_ends_eV": {"r²SCAN": [1.13, 1.69]}, "top_over_the_lowest_form_eV": {"r²SCAN": 1.84}}], "lowest_route_along_[001]": {"hops_in_a_repeat": 9, "repeat_A": {"[001]": 14.97, "[1-10]": 8.47}, "highest_hop": 7, "migration_barrier_eV": {"r²SCAN": 1.84, "PBEsol": 2.05, "RPBE": 1.87}}, "lowest_route_along_[1-10]": {"hops_in_a_repeat": 5, "repeat_A": {"[001]": 0.0, "[1-10]": 8.47}, "highest_hop": 6, "migration_barrier_eV": {"r²SCAN": 1.52, "PBEsol": 1.44, "RPBE": 1.44}}}], "result": {"in the perfect crystal": {"migration_barrier_eV": {"r²SCAN": 0.49, "PBEsol": 0.39, "RPBE": 0.4}}, "along [001]": {"migration_barrier_eV": {"r²SCAN": 1.84, "PBEsol": 2.05, "RPBE": 1.87}}, "along [1-10]": {"migration_barrier_eV": {"r²SCAN": 1.52, "PBEsol": 1.44, "RPBE": 1.44}}, "segregation_energy_eV_negative_if_bound": {"r²SCAN": -5.66, "PBEsol": -5.46, "RPBE": -5.26}, "easiest_top_over_the_lowest_state_in_the_perfect_crystal_eV": {"r²SCAN": -4.14, "PBEsol": -4.02, "RPBE": -3.82}, "easiest_direction_less_the_perfect_crystal_eV": {"r²SCAN": 1.03, "PBEsol": 1.06, "RPBE": 1.04}, "agreement": "The methods agree on the sign. In r²SCAN, PBEsol and RPBE the migration barrier is higher along the interface. They span 0.03 eV, or 3% of the largest.", "with_the_segregation_energy_counted": {"about": "That difference plus the segregation energy is the change in the activation energy of the flux that this defect carries, while it's dilute and in equilibrium with the perfect crystal. A strongly bound one soon fills its sites, and then gains less. Another defect may carry more.", "easiest_direction_less_the_perfect_crystal_eV": {"r²SCAN": -4.63, "PBEsol": -4.41, "RPBE": -4.22}, "agreement": "The methods agree on the sign. In r²SCAN, PBEsol and RPBE that flux has a lower activation energy along the interface. They span 0.41 eV, or 9% of the largest."}, "log10_rates": {"about": "The common logarithm of (kT/h) exp(−E/kT), per second, with that migration barrier as E. The prefactor is assumed, and entropies and correlation are left out, so it may be off by a few powers of ten. It's for a defect that is already there.", "at_100_C": {"easiest direction": {"r²SCAN": -7.6, "PBEsol": -6.6, "RPBE": -6.6, "spread": 1.0}, "perfect crystal": {"r²SCAN": 6.3, "PBEsol": 7.6, "RPBE": 7.5, "spread": 1.3}}, "at_400_C": {"easiest direction": {"r²SCAN": 1.8, "PBEsol": 2.4, "RPBE": 2.4, "spread": 0.6}, "perfect crystal": {"r²SCAN": 9.5, "PBEsol": 10.2, "RPBE": 10.2, "spread": 0.7}}}}, "structures": {"of": "F as an interstitial, at the interface, relaxed in r²SCAN", "cell_A": [[0.0, 8.4671, 0.0], [-14.9678, 0.0, 0.0], [-0.5509, -0.9643, 24.3807]], "interface_at_z_A": 12.19, "symbols": "Ir Al Ir Al Ir Al Ir Al Ir Al Ir Al Ir Al Ir Al Ir Al Ir Al Si Si Si Si Si Si O O O O O O O O O O O O Ir Al Ir Al Ir Al Ir Al Ir Al Ir Al Ir Al Ir Al Ir Al Ir Al Ir Al Ir Al Ir Al Ir Al Ir Al Ir Al Ir Al Ir Al Ir Al Ir Al Ir Al Ir Al Ir Al Ir Al Ir Al Ir Al Ir Al Ir Al Ir Al Ir Al Ir Al Ir Al Ir Al Ir Al Ir Al Ir Al Ir Al Ir Al Ir Al Ir Al Ir Al Ir Al Ir Al Ir Al Ir Al Ir Al Ir Al Ir Al Ir Al Ir Al O O O O O O O O O O O O Si Si Si Si Si Si O O O O O O O O O O O O Si Si Si Si Si Si O O O O O O O O O O O O Si Si Si Si Si Si O O O O O O O O O O O O Si Si Si Si Si Si O O O O O O O O O O O O Ir Al Al Ir Al Ir F", "lowest_form_A": [[3.05, -0.23, 0.2], [4.18, -7.83, 24.22], [3.31, -4.6, 0.14], [4.09, -3.41, 24.14], [6.31, -0.38, 0.15], [7.1, -7.71, 24.37], [6.32, -4.42, 0.19], [7.38, -3.42, 23.81], [9.28, -0.2, 0.21], [10.08, -7.59, 23.8], [9.23, -4.55, 0.22], [10.66, -2.52, 0.08], [12.12, -0.31, 0.22], [13.04, -7.75, 24.34], [12.22, -4.42, 0.24], [12.87, -3.31, 23.64], [0.27, -0.23, 0.21], [0.79, -7.56, 23.6], [0.08, -4.5, 0.21], [1.73, -2.67, 0.03], [0.24, -2.73, 21.72], [5.24, -2.66, 21.55], [10.26, -2.48, 21.78], [2.75, -6.89, 21.5], [7.68, -6.74, 21.75], [12.79, -6.76, 21.79], [1.25, -2.55, 22.99], [6.49, -2.48, 22.59], [11.62, -2.32, 22.66], [3.7, -6.8, 22.83], [9.06, -6.65, 22.62], [14.03, -6.82, 22.89], [3.99, -3.16, 22.41], [9.15, -2.93, 22.92], [13.97, -3.56, 22.31], [6.5, -6.99, 22.83], [11.67, -7.21, 22.92], [1.38, -7.52, 21.98], [3.22, -6.79, 2.18], [4.72, -4.68, 2.14], [3.2, -2.56, 2.16], [4.69, -0.45, 2.07], [6.18, -6.8, 2.15], [7.7, -4.66, 2.17], [6.18, -2.55, 2.18], [7.7, -0.46, 2.17], [9.18, -6.78, 2.21], [10.69, -4.69, 2.19], [9.18, -2.55, 2.19], [10.68, -0.42, 2.22], [12.17, -6.79, 2.18], [13.66, -4.65, 2.22], [12.19, -2.53, 2.24], [13.69, -0.45, 2.14], [0.19, -6.75, 2.2], [1.72, -4.7, 2.09], [0.21, -2.56, 2.18], [1.68, -0.42, 2.21], [3.19, -4.66, 4.28], [4.69, -2.55, 4.24], [3.19, -0.45, 4.27], [4.67, -6.78, 4.23], [6.18, -4.69, 4.28], [7.66, -2.55, 4.25], [6.17, -0.43, 4.27], [7.68, -6.79, 4.25], [9.17, -4.67, 4.3], [10.67, -2.54, 4.26], [9.17, -0.44, 4.3], [10.67, -6.78, 4.27], [12.16, -4.66, 4.3], [13.68, -2.54, 4.27], [12.18, -0.43, 4.31], [13.66, -6.78, 4.24], [0.21, -4.67, 4.3], [1.68, -2.55, 4.24], [0.19, -0.42, 4.3], [1.7, -6.77, 4.24], [3.18, -2.55, 6.36], [4.67, -0.44, 6.38], [3.18, -6.79, 6.35], [4.67, -4.67, 6.41], [6.18, -2.56, 6.35], [7.67, -0.44, 6.41], [6.17, -6.78, 6.35], [7.68, -4.67, 6.43], [9.16, -2.55, 6.37], [10.68, -0.44, 6.43], [9.17, -6.8, 6.37], [10.64, -4.67, 6.41], [12.16, -2.56, 6.37], [13.65, -0.43, 6.45], [12.16, -6.78, 6.36], [13.67, -4.66, 6.41], [0.19, -2.54, 6.38], [1.68, -0.44, 6.43], [0.18, -6.79, 6.37], [1.68, -4.66, 6.43], [3.18, -0.44, 8.48], [4.65, -6.77, 8.49], [3.2, -4.65, 8.46], [4.7, -2.55, 8.43], [6.16, -0.43, 8.43], [7.66, -6.77, 8.47], [6.17, -4.67, 8.46], [7.67, -2.57, 8.54], [9.14, -0.44, 8.47], [10.68, -6.79, 8.52], [9.19, -4.67, 8.48], [10.66, -2.53, 8.5], [12.15, -0.42, 8.48], [13.63, -6.78, 8.53], [12.14, -4.65, 8.42], [13.64, -2.52, 8.53], [0.2, -0.43, 8.5], [1.67, -6.75, 8.45], [0.15, -4.64, 8.49], [1.65, -2.56, 8.53], [3.1, -6.75, 10.43], [4.67, -4.66, 10.93], [3.24, -2.62, 10.44], [4.54, -0.46, 11.14], [6.11, -6.8, 10.5], [10.4, -6.68, 12.6], [6.14, -2.53, 10.55], [7.6, -8.87, 10.61], [9.17, -6.82, 10.48], [7.7, -4.85, 11.15], [9.17, -2.61, 10.56], [10.43, -0.57, 11.31], [12.11, -7.0, 10.63], [13.9, -6.25, 12.88], [12.13, -2.37, 10.57], [13.9, -8.86, 11.36], [0.18, -6.77, 10.49], [1.55, -4.69, 11.09], [0.12, -2.58, 10.58], [2.04, -2.41, 12.55], [1.76, -4.19, 12.94], [7.52, -4.32, 13.03], [12.78, -4.82, 13.83], [4.52, -8.38, 12.99], [10.11, -8.48, 13.08], [13.85, -8.18, 13.12], [2.8, -1.75, 13.94], [8.08, -1.58, 13.86], [12.93, -2.0, 13.95], [6.07, -6.24, 14.2], [10.51, -6.05, 14.18], [0.25, -6.04, 13.99], [3.83, -0.61, 14.35], [9.16, -8.98, 14.36], [13.61, -0.65, 14.48], [6.81, -4.86, 14.45], [11.52, -5.04, 14.87], [1.25, -4.86, 14.38], [0.5, -3.62, 15.09], [5.86, -3.64, 14.94], [10.77, -3.64, 15.19], [3.08, -7.88, 15.11], [8.39, -7.71, 14.97], [12.74, -8.1, 15.41], [5.05, -1.17, 15.27], [10.11, -1.13, 15.5], [-0.06, -1.08, 15.38], [7.92, -5.15, 15.58], [12.2, -5.61, 16.21], [2.44, -5.38, 15.36], [0.42, -2.42, 16.17], [5.53, -2.5, 16.05], [10.51, -2.48, 16.27], [2.95, -6.69, 16.18], [8.19, -6.64, 16.16], [12.81, -7.04, 16.63], [1.86, -2.16, 16.85], [6.86, -2.18, 16.91], [11.87, -2.18, 17.08], [4.4, -6.42, 16.86], [9.55, -6.52, 17.02], [14.32, -6.8, 17.1], [4.36, -3.0, 17.04], [9.37, -2.89, 17.34], [14.36, -2.88, 17.34], [6.96, -7.12, 17.11], [11.88, -7.55, 17.84], [1.92, -7.14, 17.35], [3.0, -2.72, 17.85], [7.91, -2.74, 18.0], [12.97, -2.68, 18.13], [5.54, -6.99, 17.85], [10.41, -7.03, 18.26], [0.54, -7.01, 18.16], [2.55, -4.11, 18.53], [7.47, -4.18, 18.57], [12.48, -4.03, 18.88], [5.13, -8.43, 18.46], [9.65, -8.27, 18.91], [0.2, -8.33, 19.03], [3.2, -1.62, 19.01], [7.96, -1.73, 19.28], [13.13, -1.54, 19.26], [5.67, -5.98, 19.11], [10.55, -5.81, 19.32], [0.6, -5.74, 19.16], [4.19, -8.99, 19.66], [8.75, -9.01, 20.0], [14.07, -8.96, 20.03], [6.55, -4.8, 19.74], [11.48, -4.68, 19.97], [1.67, -4.68, 19.77], [0.88, -3.46, 20.44], [5.58, -3.68, 20.35], [10.5, -3.58, 20.63], [3.38, -7.77, 20.3], [7.74, -7.98, 20.71], [13.08, -7.83, 20.65], [5.04, -1.22, 20.85], [9.77, -1.1, 21.14], [-0.18, -1.24, 21.26], [7.48, -5.36, 20.93], [12.37, -5.37, 21.14], [2.59, -5.4, 20.88], [13.48, -4.72, 10.88], [5.28, -6.75, 12.77], [7.68, -2.58, 12.54], [1.69, -8.92, 10.81], [12.84, -3.31, 12.81], [10.84, -4.67, 10.91], [4.33, -5.19, 12.69]], "top_of_the_easiest_route_A": [[3.05, -0.23, 0.2], [4.18, -7.83, 24.22], [3.31, -4.6, 0.14], [4.09, -3.41, 24.14], [6.31, -0.38, 0.15], [7.1, -7.71, 24.37], [6.32, -4.42, 0.19], [7.38, -3.42, 23.81], [9.28, -0.2, 0.21], [10.08, -7.59, 23.8], [9.23, -4.55, 0.22], [10.66, -2.52, 0.08], [12.12, -0.31, 0.22], [13.04, -7.75, 24.34], [12.22, -4.42, 0.24], [12.87, -3.31, 23.64], [0.27, -0.23, 0.21], [0.79, -7.56, 23.6], [0.08, -4.5, 0.21], [1.73, -2.67, 0.03], [0.24, -2.73, 21.72], [5.24, -2.66, 21.55], [10.26, -2.48, 21.78], [2.75, -6.89, 21.5], [7.68, -6.74, 21.75], [12.79, -6.76, 21.79], [1.25, -2.55, 22.99], [6.49, -2.48, 22.59], [11.62, -2.32, 22.66], [3.7, -6.8, 22.83], [9.06, -6.65, 22.62], [14.03, -6.82, 22.89], [3.99, -3.16, 22.41], [9.15, -2.93, 22.92], [13.97, -3.56, 22.31], [6.5, -6.99, 22.83], [11.67, -7.21, 22.92], [1.38, -7.52, 21.98], [3.21, -6.79, 2.18], [4.72, -4.68, 2.13], [3.2, -2.56, 2.15], [4.69, -0.45, 2.07], [6.18, -6.8, 2.15], [7.7, -4.66, 2.17], [6.18, -2.55, 2.18], [7.7, -0.46, 2.16], [9.18, -6.78, 2.21], [10.7, -4.69, 2.19], [9.18, -2.55, 2.19], [10.68, -0.42, 2.22], [12.18, -6.79, 2.19], [13.66, -4.65, 2.22], [12.19, -2.53, 2.24], [13.69, -0.45, 2.14], [0.19, -6.75, 2.2], [1.72, -4.7, 2.09], [0.21, -2.56, 2.18], [1.68, -0.42, 2.21], [3.19, -4.66, 4.27], [4.69, -2.55, 4.23], [3.19, -0.45, 4.27], [4.67, -6.79, 4.23], [6.18, -4.69, 4.27], [7.67, -2.54, 4.24], [6.17, -0.43, 4.27], [7.68, -6.79, 4.24], [9.18, -4.67, 4.3], [10.68, -2.54, 4.26], [9.18, -0.44, 4.3], [10.68, -6.78, 4.27], [12.17, -4.66, 4.31], [13.69, -2.54, 4.28], [12.19, -0.43, 4.32], [13.67, -6.78, 4.25], [0.21, -4.67, 4.3], [1.68, -2.55, 4.24], [0.19, -0.42, 4.3], [1.7, -6.78, 4.25], [3.17, -2.56, 6.35], [4.66, -0.44, 6.38], [3.18, -6.79, 6.35], [4.67, -4.67, 6.39], [6.18, -2.56, 6.34], [7.67, -0.44, 6.4], [6.16, -6.79, 6.34], [7.69, -4.67, 6.4], [9.17, -2.55, 6.36], [10.69, -0.44, 6.42], [9.18, -6.8, 6.36], [10.66, -4.66, 6.41], [12.18, -2.56, 6.38], [13.66, -0.43, 6.46], [12.18, -6.77, 6.38], [13.68, -4.66, 6.41], [0.2, -2.54, 6.38], [1.68, -0.43, 6.43], [0.19, -6.79, 6.39], [1.67, -4.66, 6.42], [3.17, -0.43, 8.49], [4.65, -6.79, 8.51], [3.19, -4.67, 8.43], [4.68, -2.54, 8.42], [6.15, -0.42, 8.41], [7.67, -6.77, 8.45], [6.18, -4.66, 8.43], [7.66, -2.56, 8.5], [9.14, -0.45, 8.44], [10.69, -6.78, 8.51], [9.18, -4.66, 8.46], [10.66, -2.52, 8.5], [12.15, -0.42, 8.49], [13.64, -6.78, 8.56], [12.13, -4.62, 8.48], [13.67, -2.5, 8.56], [0.21, -0.42, 8.52], [1.7, -6.75, 8.5], [0.15, -4.64, 8.49], [1.64, -2.56, 8.54], [3.19, -6.74, 10.57], [4.71, -4.65, 10.62], [3.2, -2.65, 10.44], [4.5, -0.57, 11.15], [6.16, -6.79, 10.49], [10.33, -6.65, 12.75], [6.14, -2.5, 10.49], [7.61, -8.87, 10.6], [9.18, -6.84, 10.45], [7.7, -4.86, 11.17], [9.12, -2.61, 10.52], [10.42, -0.56, 11.3], [12.08, -7.02, 10.64], [13.95, -6.25, 12.9], [12.15, -2.37, 10.57], [13.93, -8.85, 11.38], [0.21, -6.75, 10.51], [1.67, -4.74, 11.19], [0.14, -2.6, 10.66], [2.05, -2.42, 12.59], [1.87, -4.22, 13.01], [7.25, -4.27, 12.96], [12.9, -4.75, 13.77], [4.58, -8.54, 13.01], [10.01, -8.49, 13.05], [13.87, -8.15, 13.14], [2.8, -1.78, 13.99], [8.0, -1.6, 13.86], [12.98, -1.98, 13.97], [5.43, -5.94, 13.95], [11.08, -6.44, 14.3], [0.3, -6.05, 14.02], [3.82, -0.62, 14.38], [9.12, -9.04, 14.34], [13.67, -0.63, 14.5], [6.49, -4.81, 14.34], [11.73, -5.11, 14.88], [1.28, -4.87, 14.43], [0.51, -3.62, 15.09], [5.74, -3.52, 14.95], [10.8, -3.83, 15.2], [3.06, -7.82, 15.02], [8.41, -7.74, 14.96], [12.83, -8.16, 15.5], [4.98, -1.08, 15.42], [10.11, -1.27, 15.4], [0.04, -1.07, 15.34], [7.61, -5.31, 15.4], [12.5, -5.54, 16.24], [2.43, -5.36, 15.46], [0.47, -2.41, 16.16], [5.52, -2.43, 16.12], [10.53, -2.6, 16.22], [2.97, -6.71, 16.18], [8.1, -6.67, 16.12], [12.88, -7.05, 16.66], [1.91, -2.18, 16.85], [6.9, -2.15, 16.9], [11.87, -2.25, 17.04], [4.43, -6.46, 16.83], [9.46, -6.39, 16.96], [14.37, -6.93, 17.21], [4.42, -2.98, 17.16], [9.38, -2.96, 17.29], [14.39, -2.84, 17.33], [6.95, -7.22, 17.11], [11.8, -7.49, 17.77], [1.99, -7.21, 17.37], [3.01, -2.72, 17.9], [7.94, -2.74, 17.98], [12.99, -2.65, 18.11], [5.54, -7.03, 17.86], [10.35, -6.93, 18.2], [0.63, -7.07, 18.22], [2.57, -4.13, 18.56], [7.46, -4.18, 18.55], [12.53, -3.98, 18.92], [5.11, -8.47, 18.47], [9.6, -8.17, 18.88], [0.32, -8.38, 19.12], [3.16, -1.62, 19.07], [8.02, -1.74, 19.26], [13.14, -1.46, 19.18], [5.68, -6.0, 19.09], [10.53, -5.73, 19.25], [0.66, -5.78, 19.19], [4.18, -9.0, 19.68], [8.77, -8.98, 19.98], [14.09, -8.95, 20.03], [6.54, -4.8, 19.73], [11.5, -4.66, 19.96], [1.69, -4.69, 19.79], [0.87, -3.46, 20.44], [5.58, -3.69, 20.35], [10.5, -3.57, 20.63], [3.38, -7.76, 20.3], [7.74, -8.0, 20.72], [13.1, -7.81, 20.63], [5.03, -1.21, 20.86], [9.81, -1.09, 21.11], [-0.24, -1.26, 21.28], [7.48, -5.37, 20.92], [12.34, -5.38, 21.13], [2.6, -5.38, 20.92], [13.48, -4.74, 10.84], [4.93, -6.82, 12.58], [7.62, -2.56, 12.51], [1.71, -8.9, 10.85], [13.06, -3.24, 12.78], [10.82, -4.68, 10.78], [9.67, -5.02, 12.9]]}, "notes_on_the_results": {"doubts": ["For F as an interstitial, at the interface: its lowest form also has O of the clean cell over 0.7 Å from any site, as when the guest pushes an atom aside or takes its place, or the other material flexes."]}, "run_times": ["search for forms and paths on the learned potential PET-MAD (229 atoms): 9,935 s on 16 vCPUs (AMD EPYC).", "r²SCAN relaxations of forms, paths and saddles in the DFT code, 14 runs (229 atoms): 12 to 267 s each on one H100.", "force constants on the learned potential PET-MAD, from which DFT's optimiser starts, 11 runs (229 atoms): 96 to 555 s each on 8 vCPUs (AMD EPYC, Intel Xeon).", "search for forms and paths on the learned potential PET-MAD, 12 runs (129 to 229 atoms): 3 to 2,515 s each on 8 vCPUs (AMD EPYC, Intel Xeon).", "r²SCAN single point, with a search for lower electronic states, in the DFT code, 20 runs (129 to 433 atoms): 47 to 178 s each on one H100.", "PBEsol stresses of the perfect crystal, for its lattice, in the DFT code (2 atoms): 8 s on 16 vCPUs (AMD EPYC).", "PBEsol single point, with a search for lower electronic states, in the DFT code, 7 runs (129 to 229 atoms): 22 to 34 s each on one H100.", "RPBE stresses of the perfect crystal, for its lattice, in the DFT code (2 atoms): 8 s on 16 vCPUs (AMD EPYC).", "RPBE single point, with a search for lower electronic states, in the DFT code, 5 runs (228 to 229 atoms): 32 to 36 s each on one H100.", "r²SCAN relaxations of forms, paths and saddles in the DFT code, 5 runs (129 atoms): 239 to 822 s each on 8 vCPUs (AMD EPYC, Intel Xeon).", "r²SCAN single point, with a search for lower electronic states, in the DFT code, 5 runs (128 to 129 atoms): 233 to 379 s each on 16 vCPUs (AMD EPYC).", "PBEsol single point, with a search for lower electronic states, in the DFT code, 2 runs (128 to 129 atoms): 115 to 328 s each on 16 vCPUs (AMD EPYC, Intel Xeon).", "RPBE single point, with a search for lower electronic states, in the DFT code, 4 runs (128 to 129 atoms): 110 to 146 s each on 16 vCPUs (AMD EPYC, Intel Xeon).", "r²SCAN relaxation (129 atoms): 102 s on 8 vCPUs (AMD EPYC).", "r²SCAN relaxation (433 atoms): 24 s on one H100."]}